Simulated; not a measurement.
{"material": "amorphous Al₀.₉Ga₀.₁O₁.₅ on 4H-SiC", "family": "amorphous insulators on GaN and silicon carbide", "design": {"channel": "4H-SiC", "host": "Al", "guest": "Ga", "share": 0.1, "nitrogen": 0}, "what": "one periodic stack of amorphous Al₀.₉Ga₀.₁O₁.₅ and 4H-SiC(0001), with two interfaces", "formula": "Al41Ga5C120H24O81Si120", "method": "Quenched from the melt with the learned potential PET-MAD, and partly relaxed in r²SCAN with the channel's inner planes held. The barriers use this stack's line-up, HSE06 edges for the channel, and dielectric-dependent PBE0 edges for the vibrating glass. The channel is two mirrored halves, whose backs are capped with hydrogen and face each other across a gap.", "check_against_measurements": {"summary": "Barriers for holes were compared with 18 photoemission values from three groups, mostly of simple oxides on GaN. A change of insulator within one group's values was 0.63 eV off, against 1.03 eV for predicting no change, but among the metal oxides alone it was hardly better than predicting no change. Barriers for electrons failed the same check (1.6 eV off, no better than no change), and oxynitrides, the interface's own dipole and the other properties are unchecked.", "properties": {"barrier for holes": {"bar": "missed, with an error in a change of 0.63 eV, where 0.5 was allowed and predicting no change gives 1.03", "least_change_taken_as_resolved": "0.65 eV"}}, "failed": {"barrier for electrons": "an error in a change of 1.63 eV, against a bar of 0.50 and 1.60 for predicting no change"}}, "caveats": ["The hybrid's gaps of these glasses can miss those of real films by about 2 eV either way. Silica's is 9.9 eV against a measured 8.9 (Afanas'ev and Stesmans, 2000), and MgO's barriers on GaN are 2.3 eV for holes and 0.1 for electrons, against a measured 1.2 and 2.8 (Supardan and colleagues, 2019)."], "caution": "Some of these results are doubtful; see the notes after them.", "against_photoemission": "This very pair wasn't compared. In the check's Al₂O₃ on 4H-SiC, the insulator's conduction edge over the channel's valence edge is 0.82 eV below one group's measured value, and the barrier for holes is 0.71 eV above one group's measured value. This design may miss by another amount.", "quench_ps": 13.8, "barriers_ev": {"electrons": 1.122, "holes": 2.539}, "r2scan_gap_at_one_k_point_ev": 3.028, "largest_force_left_ev_angstrom": 0.105, "structure_from_learned_potential": {"lattice_angstrom": [[9.228, 5.328, 0.0], [-9.228, 5.328, 0.0], [0.0, 0.0, 44.577]], "sites_fractional": [["Si", 0.0016, 0.5004, 0.6149], ["Si", 0.1731, 0.8391, 0.616], ["Si", 0.0025, 0.9983, 0.6132], ["Si", 0.1667, 0.3323, 0.615], ["Si", 0.3335, 0.6635, 0.6131], ["Si", 0.3374, 0.164, 0.6144], ["Si", 0.5011, 0.4986, 0.6132], ["Si", 0.6629, 0.8322, 0.6166], ["Si", 0.5048, 0.0033, 0.6155], ["Si", 0.6721, 0.3354, 0.6136], ["Si", 0.8345, 0.6708, 0.6166], ["Si", 0.8368, 0.1644, 0.6141], ["C", 0.1674, 0.6671, 0.6015], ["C", 0.3388, 0.0007, 0.5999], ["C", 0.1708, 0.1684, 0.6007], ["C", 0.3331, 0.4962, 0.5999], ["C", 0.5002, 0.8339, 0.6012], ["C", 0.5034, 0.3331, 0.6006], ["C", 0.6677, 0.6688, 0.6013], ["C", 0.8313, 0.9957, 0.6008], ["C", 0.6715, 0.1683, 0.6005], ["C", 0.8366, 0.5041, 0.6015], ["C", 0.0018, 0.8314, 0.6009], ["C", 0.0015, 0.3334, 0.6006], ["Si", 0.1665, 0.667, 0.5586], ["Si", 0.3343, 0.9998, 0.5582], ["Si", 0.1677, 0.1673, 0.5583], ["Si", 0.3328, 0.4987, 0.5578], ["Si", 0.5002, 0.8338, 0.5585], ["Si", 0.5003, 0.3329, 0.5581], ["Si", 0.6674, 0.668, 0.5586], ["Si", 0.8321, 0.9985, 0.5583], ["Si", 0.6673, 0.1668, 0.5582], ["Si", 0.8342, 0.5012, 0.5585], ["Si", 1.0, 0.8324, 0.5586], ["Si", 0.0002, 0.3333, 0.5582], ["C", 0.1667, 0.5, 0.5443], ["C", 0.3333, 0.8333, 0.5443], ["C", 0.1667, 1.0, 0.5443], ["C", 0.3333, 0.3333, 0.5443], ["C", 0.5, 0.6667, 0.5443], ["C", 0.5, 0.1667, 0.5443], ["C", 0.6667, 0.5, 0.5443], ["C", 0.8333, 0.8333, 0.5443], ["C", 0.6667, 1.0, 0.5443], ["C", 0.8333, 0.3333, 0.5443], ["C", 0.0, 0.6667, 0.5443], ["C", 0.0, 0.1667, 0.5443], ["Si", 0.1667, 0.5, 0.5018], ["Si", 0.3333, 0.8333, 0.5018], ["Si", 0.1667, 1.0, 0.5018], ["Si", 0.3333, 0.3333, 0.5018], ["Si", 0.5, 0.6667, 0.5018], ["Si", 0.5, 0.1667, 0.5018], ["Si", 0.6667, 0.5, 0.5018], ["Si", 0.8333, 0.8333, 0.5018], ["Si", 0.6667, 1.0, 0.5018], ["Si", 0.8333, 0.3333, 0.5018], ["Si", 0.0, 0.6667, 0.5018], ["Si", 0.0, 0.1667, 0.5018], ["C", 0.1667, 0.6667, 0.4876], ["C", 0.3333, 0.0, 0.4876], ["C", 0.1667, 0.1667, 0.4876], ["C", 0.3333, 0.5, 0.4876], ["C", 0.5, 0.8333, 0.4876], ["C", 0.5, 0.3333, 0.4876], ["C", 0.6667, 0.6667, 0.4876], ["C", 0.8333, 0.0, 0.4876], ["C", 0.6667, 0.1667, 0.4876], ["C", 0.8333, 0.5, 0.4876], ["C", 0.0, 0.8333, 0.4876], ["C", 0.0, 0.3333, 0.4876], ["Si", 0.1667, 0.6667, 0.4453], ["Si", 0.3333, 0.0, 0.4453], ["Si", 0.1667, 0.1667, 0.4453], ["Si", 0.3333, 0.5, 0.4453], ["Si", 0.5, 0.8333, 0.4453], ["Si", 0.5, 0.3333, 0.4453], ["Si", 0.6667, 0.6667, 0.4453], ["Si", 0.8333, 0.0, 0.4453], ["Si", 0.6667, 0.1667, 0.4453], ["Si", 0.8333, 0.5, 0.4453], ["Si", 0.0, 0.8333, 0.4453], ["Si", 0.0, 0.3333, 0.4453], ["C", 1.0, 0.5, 0.4313], ["C", 0.1667, 0.8333, 0.4313], ["C", 0.0, 0.0, 0.4313], ["C", 0.1667, 0.3333, 0.4313], ["C", 0.3333, 0.6667, 0.4313], ["C", 0.3333, 0.1667, 0.4313], ["C", 0.5, 0.5, 0.4313], ["C", 0.6667, 0.8333, 0.4313], ["C", 0.5, 1.0, 0.4313], ["C", 0.6667, 0.3333, 0.4313], ["C", 0.8333, 0.6667, 0.4313], ["C", 0.8333, 0.1667, 0.4313], ["Si", 1.0, 0.5, 0.3888], ["Si", 0.1667, 0.8333, 0.3888], ["Si", 0.0, 0.0, 0.3888], ["Si", 0.1667, 0.3333, 0.3888], ["Si", 0.3333, 0.6667, 0.3888], ["Si", 0.3333, 0.1667, 0.3888], ["Si", 0.5, 0.5, 0.3888], ["Si", 0.6667, 0.8333, 0.3888], ["Si", 0.5, 1.0, 0.3888], ["Si", 0.6667, 0.3333, 0.3888], ["Si", 0.8333, 0.6667, 0.3888], ["Si", 0.8333, 0.1667, 0.3888], ["C", 0.1667, 0.6667, 0.3747], ["C", 0.3333, 0.0, 0.3747], ["C", 0.1667, 0.1667, 0.3747], ["C", 0.3333, 0.5, 0.3747], ["C", 0.5, 0.8333, 0.3747], ["C", 0.5, 0.3333, 0.3747], ["C", 0.6667, 0.6667, 0.3747], ["C", 0.8333, 0.0, 0.3747], ["C", 0.6667, 0.1667, 0.3747], ["C", 0.8333, 0.5, 0.3747], ["C", 0.0, 0.8333, 0.3747], ["C", 0.0, 0.3333, 0.3747], ["H", 0.1667, 0.6667, 0.3507], ["H", 0.3333, 0.0, 0.3507], ["H", 0.1667, 0.1667, 0.3507], ["H", 0.3333, 0.5, 0.3507], ["H", 0.5, 0.8333, 0.3507], ["H", 0.5, 0.3333, 0.3507], ["H", 0.6667, 0.6667, 0.3507], ["H", 0.8333, 0.0, 0.3507], ["H", 0.6667, 0.1667, 0.3507], ["H", 0.8333, 0.5, 0.3507], ["H", 0.0, 0.8333, 0.3507], ["H", 0.0, 0.3333, 0.3507], ["Si", 0.0003, 0.4999, 0.9995], ["Si", 0.1625, 0.8317, 0.0022], ["Si", 0.9966, 0.0043, 0.0008], ["Si", 0.166, 0.3336, 0.0007], ["Si", 0.3306, 0.6716, 0.0003], ["Si", 0.322, 0.1627, 0.0006], ["Si", 0.5016, 0.5072, 0.9984], ["Si", 0.6675, 0.8398, 0.0016], ["Si", 0.4939, 0.0056, 0.999], ["Si", 0.6643, 0.3312, 0.9979], ["Si", 0.8358, 0.6725, 0.0019], ["Si", 0.8295, 0.164, 0.9998], ["C", 0.1637, 0.6666, 0.0151], ["C", 0.3285, 0.0002, 0.0149], ["C", 0.1629, 0.1686, 0.0155], ["C", 0.3341, 0.5037, 0.013], ["C", 0.4981, 0.8385, 0.0132], ["C", 0.4959, 0.3349, 0.0114], ["C", 0.6656, 0.6686, 0.0139], ["C", 0.8319, 0.0017, 0.0156], ["C", 0.6634, 0.167, 0.0137], ["C", 0.8317, 0.5005, 0.0127], ["C", 0.9998, 0.8377, 0.0151], ["C", 0.9984, 0.333, 0.0134], ["Si", 0.1661, 0.6664, 0.0569], ["Si", 0.3329, 0.0001, 0.0569], ["Si", 0.1659, 0.1669, 0.0571], ["Si", 0.3338, 0.5005, 0.0562], ["Si", 0.4997, 0.835, 0.0561], ["Si", 0.4994, 0.3339, 0.0555], ["Si", 0.666, 0.6664, 0.0567], ["Si", 0.8332, 0.0006, 0.0571], ["Si", 0.6659, 0.1665, 0.056], ["Si", 0.833, 0.4995, 0.0559], ["Si", 0.0001, 0.8343, 0.0571], ["Si", 0.9996, 0.3331, 0.0562], ["C", 0.1667, 0.5, 0.0705], ["C", 0.3333, 0.8333, 0.0705], ["C", 0.1667, 1.0, 0.0705], ["C", 0.3333, 0.3333, 0.0705], ["C", 0.5, 0.6667, 0.0705], ["C", 0.5, 0.1667, 0.0705], ["C", 0.6667, 0.5, 0.0705], ["C", 0.8333, 0.8333, 0.0705], ["C", 0.6667, 1.0, 0.0705], ["C", 0.8333, 0.3333, 0.0705], ["C", 0.0, 0.6667, 0.0705], ["C", 0.0, 0.1667, 0.0705], ["Si", 0.1667, 0.5, 0.113], ["Si", 0.3333, 0.8333, 0.113], ["Si", 0.1667, 1.0, 0.113], ["Si", 0.3333, 0.3333, 0.113], ["Si", 0.5, 0.6667, 0.113], ["Si", 0.5, 0.1667, 0.113], ["Si", 0.6667, 0.5, 0.113], ["Si", 0.8333, 0.8333, 0.113], ["Si", 0.6667, 1.0, 0.113], ["Si", 0.8333, 0.3333, 0.113], ["Si", 0.0, 0.6667, 0.113], ["Si", 0.0, 0.1667, 0.113], ["C", 0.1667, 0.6667, 0.1271], ["C", 0.3333, 0.0, 0.1271], ["C", 0.1667, 0.1667, 0.1271], ["C", 0.3333, 0.5, 0.1271], ["C", 0.5, 0.8333, 0.1271], ["C", 0.5, 0.3333, 0.1271], ["C", 0.6667, 0.6667, 0.1271], ["C", 0.8333, 0.0, 0.1271], ["C", 0.6667, 0.1667, 0.1271], ["C", 0.8333, 0.5, 0.1271], ["C", 0.0, 0.8333, 0.1271], ["C", 0.0, 0.3333, 0.1271], ["Si", 0.1667, 0.6667, 0.1695], ["Si", 0.3333, 0.0, 0.1695], ["Si", 0.1667, 0.1667, 0.1695], ["Si", 0.3333, 0.5, 0.1695], ["Si", 0.5, 0.8333, 0.1695], ["Si", 0.5, 0.3333, 0.1695], ["Si", 0.6667, 0.6667, 0.1695], ["Si", 0.8333, 0.0, 0.1695], ["Si", 0.6667, 0.1667, 0.1695], ["Si", 0.8333, 0.5, 0.1695], ["Si", 0.0, 0.8333, 0.1695], ["Si", 0.0, 0.3333, 0.1695], ["C", 1.0, 0.5, 0.1835], ["C", 0.1667, 0.8333, 0.1835], ["C", 0.0, 0.0, 0.1835], ["C", 0.1667, 0.3333, 0.1835], ["C", 0.3333, 0.6667, 0.1835], ["C", 0.3333, 0.1667, 0.1835], ["C", 0.5, 0.5, 0.1835], ["C", 0.6667, 0.8333, 0.1835], ["C", 0.5, 1.0, 0.1835], ["C", 0.6667, 0.3333, 0.1835], ["C", 0.8333, 0.6667, 0.1835], ["C", 0.8333, 0.1667, 0.1835], ["Si", 1.0, 0.5, 0.2259], ["Si", 0.1667, 0.8333, 0.2259], ["Si", 0.0, 0.0, 0.2259], ["Si", 0.1667, 0.3333, 0.2259], ["Si", 0.3333, 0.6667, 0.2259], ["Si", 0.3333, 0.1667, 0.2259], ["Si", 0.5, 0.5, 0.2259], ["Si", 0.6667, 0.8333, 0.2259], ["Si", 0.5, 1.0, 0.2259], ["Si", 0.6667, 0.3333, 0.2259], ["Si", 0.8333, 0.6667, 0.2259], ["Si", 0.8333, 0.1667, 0.2259], ["C", 0.1667, 0.6667, 0.2401], ["C", 0.3333, 0.0, 0.2401], ["C", 0.1667, 0.1667, 0.2401], ["C", 0.3333, 0.5, 0.2401], ["C", 0.5, 0.8333, 0.2401], ["C", 0.5, 0.3333, 0.2401], ["C", 0.6667, 0.6667, 0.2401], ["C", 0.8333, 0.0, 0.2401], ["C", 0.6667, 0.1667, 0.2401], ["C", 0.8333, 0.5, 0.2401], ["C", 0.0, 0.8333, 0.2401], ["C", 0.0, 0.3333, 0.2401], ["H", 0.1667, 0.6667, 0.2641], ["H", 0.3333, 0.0, 0.2641], ["H", 0.1667, 0.1667, 0.2641], ["H", 0.3333, 0.5, 0.2641], ["H", 0.5, 0.8333, 0.2641], ["H", 0.5, 0.3333, 0.2641], ["H", 0.6667, 0.6667, 0.2641], ["H", 0.8333, 0.0, 0.2641], ["H", 0.6667, 0.1667, 0.2641], ["H", 0.8333, 0.5, 0.2641], ["H", 0.0, 0.8333, 0.2641], ["H", 0.0, 0.3333, 0.2641], ["O", 0.0002, 0.4906, 0.6525], ["O", 0.5809, 0.9312, 0.7121], ["O", 0.5263, 0.2702, 0.7984], ["O", 0.5051, 0.6652, 0.7501], ["O", 0.2631, 0.5298, 0.9165], ["Al", 0.6376, 0.4852, 0.6771], ["O", 0.7983, 0.4643, 0.8085], ["O", 0.5322, 0.0266, 0.6522], ["O", 0.8357, 0.7724, 0.7231], ["O", 0.595, 0.3387, 0.9055], ["O", 0.2979, 0.2832, 0.918], ["Al", 0.6458, 0.0988, 0.8756], ["O", 0.1873, 0.8613, 0.6514], ["O", 0.9971, 0.8785, 0.8105], ["Al", 0.5575, 0.6899, 0.7876], ["O", 0.3371, 0.2597, 0.7511], ["Al", 0.5118, 0.1674, 0.6733], ["Al", 0.0577, 0.6329, 0.8759], ["Al", 0.5067, 0.1167, 0.8177], ["O", 0.4063, 0.0919, 0.9138], ["Al", 0.4377, 0.216, 0.7262], ["O", 0.8127, 0.5147, 0.6956], ["O", 0.2519, 0.2543, 0.8032], ["O", 0.1752, 0.5949, 0.8595], ["O", 0.469, 0.7684, 0.8074], ["O", 0.6585, 0.318, 0.9619], ["O", 0.513, 0.9342, 0.8632], ["O", 0.5983, 0.6063, 0.6988], ["Al", 0.1317, 0.835, 0.8205], ["Al", 0.964, 0.3338, 0.7402], ["O", 0.71, 0.83, 0.9131], ["O", 0.7093, 0.8363, 0.8466], ["Al", 0.7021, 0.0109, 0.6779], ["Al", 0.4022, 0.2357, 0.8912], ["O", 0.8346, 0.2042, 0.8661], ["Ga", 0.3255, 0.7983, 0.7903], ["Al", 0.488, 0.6411, 0.6728], ["O", 0.3237, 0.9518, 0.8118], ["O", 0.1483, 0.3282, 0.6532], ["Al", 0.6898, 0.372, 0.7726], ["O", 0.704, 0.1916, 0.6935], ["O", 0.5065, 0.5049, 0.6502], ["O", 0.3711, 0.06, 0.7018], ["Al", 0.2241, 0.2346, 0.8435], ["Al", 0.905, 0.9013, 0.7788], ["O", 0.8464, 0.7002, 0.9649], ["O", 0.8112, 0.1608, 0.7515], ["O", 0.0858, 0.6687, 0.9155], ["O", 0.1572, 0.8271, 0.9644], ["Al", 0.2923, 0.993, 0.9439], ["Al", 0.6598, 0.6434, 0.738], ["Al", 0.169, 0.5962, 0.9401], ["Al", 0.7581, 0.7689, 0.8806], ["Al", 0.968, 0.4984, 0.7937], ["O", 0.3381, 0.603, 0.7002], ["Al", 0.4378, 0.3586, 0.7847], ["O", 0.8245, 0.1518, 0.964], ["O", 0.8605, 0.0143, 0.8], ["O", 0.6765, 0.3398, 0.6511], ["Al", 0.9821, 0.9669, 0.7153], ["O", 0.6111, 0.473, 0.7576], ["O", 0.3338, 0.6385, 0.6493], ["Al", 0.7009, 0.7103, 0.9436], ["O", 0.6814, 0.8421, 0.9651], ["O", 0.1173, 0.6792, 0.8008], ["O", 0.6708, 0.1018, 0.915], ["Al", 0.7355, 0.498, 0.8912], ["O", 0.9969, 0.0171, 0.9644], ["O", 0.8924, 0.4391, 0.7575], ["O", 0.5252, 0.3212, 0.6948], ["O", 0.0129, 0.0079, 0.6489], ["Al", 0.3349, 0.4397, 0.9387], ["Al", 0.518, 0.5193, 0.846], ["Al", 0.8168, 0.1486, 0.7922], ["O", 0.8174, 0.6626, 0.9136], ["O", 0.0166, 0.5078, 0.9632], ["Al", 0.1271, 0.1512, 0.9395], ["O", 0.9342, 0.8876, 0.8709], ["Al", 0.8993, 0.7064, 0.6919], ["O", 0.3279, 0.8098, 0.7511], ["O", 0.7359, 0.7496, 0.7763], ["O", 0.931, 0.3258, 0.8103], ["Al", 0.5821, 0.1876, 0.9332], ["O", 0.5124, 0.5367, 0.9586], ["O", 0.2833, 0.1332, 0.9644], ["O", 0.3508, 0.1535, 0.6507], ["O", 0.5827, 0.2102, 0.7464], ["O", 0.8462, 0.1535, 0.651], ["O", 0.8754, 0.489, 0.8717], ["Ga", 0.804, 0.341, 0.8403], ["O", 0.1033, 0.3293, 0.7581], ["Al", 0.2087, 0.005, 0.6781], ["O", 0.6048, 0.212, 0.852], ["Al", 0.1106, 0.9421, 0.8807], ["O", 0.2477, 0.1034, 0.8671], ["Al", 0.9957, 0.7513, 0.9366], ["O", 0.4967, 0.5245, 0.807], ["O", 0.6784, 0.5879, 0.8661], ["Al", 0.9956, 0.2072, 0.8758], ["Ga", 0.7854, 0.0261, 0.9327], ["O", 0.1117, 0.8026, 0.8595], ["O", 0.8685, 0.0332, 0.6967], ["O", 0.1153, 0.9363, 0.9205], ["O", 0.9993, 0.384, 0.7014], ["Al", 0.6512, 0.1069, 0.7302], ["Al", 0.8443, 0.3767, 0.6802], ["O", 0.1394, 0.1235, 0.6966], ["Al", 0.8994, 0.9489, 0.8348], ["O", 0.4466, 0.6248, 0.8619], ["Al", 0.0187, 0.1469, 0.6719], ["O", 0.3198, 0.6705, 0.964], ["O", 0.4146, 0.3458, 0.8581], ["Ga", 0.4262, 0.7548, 0.7277], ["O", 0.061, 0.8632, 0.6985], ["O", 0.0278, 0.1225, 0.8452], ["O", 0.6363, 0.828, 0.6547], ["O", 0.1846, 0.3281, 0.9633], ["O", 0.1754, 0.3449, 0.8682], ["O", 0.6402, 0.0896, 0.8023], ["Al", 0.163, 0.2102, 0.7659], ["O", 0.8175, 0.6673, 0.6536], ["Al", 0.5287, 0.8038, 0.8457], ["Al", 0.2686, 0.5267, 0.8763], ["Ga", 0.168, 0.498, 0.6759], ["O", 0.9809, 0.134, 0.9131], ["O", 0.4665, 0.0198, 0.9625], ["O", 0.034, 0.0251, 0.7539]]}, "structure_after_r2scan": {"lattice_angstrom": [[9.228, 5.328, 0.0], [-9.228, 5.328, 0.0], [0.0, 0.0, 44.577]], "sites_fractional": [["Si", 0.0012, 0.4999, 0.6148], ["Si", 0.1725, 0.8384, 0.616], ["Si", 0.0022, 0.9982, 0.6134], ["Si", 0.1663, 0.3319, 0.6149], ["Si", 0.3332, 0.6633, 0.6133], ["Si", 0.3366, 0.1633, 0.6144], ["Si", 0.5007, 0.4981, 0.6133], ["Si", 0.6626, 0.8316, 0.6163], ["Si", 0.5041, 0.0025, 0.6154], ["Si", 0.6712, 0.3346, 0.6135], ["Si", 0.8341, 0.67, 0.6165], ["Si", 0.8366, 0.1643, 0.6141], ["C", 0.1673, 0.6669, 0.6016], ["C", 0.338, 0.0001, 0.5999], ["C", 0.1702, 0.1679, 0.6008], ["C", 0.3331, 0.4962, 0.6], ["C", 0.4996, 0.8334, 0.6012], ["C", 0.5025, 0.3324, 0.6007], ["C", 0.6672, 0.6679, 0.6013], ["C", 0.8316, 0.9957, 0.6008], ["C", 0.6711, 0.1678, 0.6006], ["C", 0.836, 0.5031, 0.6015], ["C", 0.0014, 0.8315, 0.601], ["C", 0.0012, 0.3331, 0.6006], ["Si", 0.1665, 0.667, 0.5588], ["Si", 0.3343, 0.9998, 0.5583], ["Si", 0.1678, 0.1675, 0.5584], ["Si", 0.3327, 0.4985, 0.558], ["Si", 0.5001, 0.8338, 0.5586], ["Si", 0.5002, 0.3328, 0.5582], ["Si", 0.6674, 0.6679, 0.5587], ["Si", 0.832, 0.9983, 0.5585], ["Si", 0.6673, 0.1668, 0.5583], ["Si", 0.8342, 0.5012, 0.5586], ["Si", 0.9999, 0.8323, 0.5587], ["Si", 0.0001, 0.3333, 0.5583], ["C", 0.1667, 0.5, 0.5443], ["C", 0.3333, 0.8333, 0.5443], ["C", 0.1667, 1.0, 0.5443], ["C", 0.3333, 0.3333, 0.5443], ["C", 0.5, 0.6667, 0.5443], ["C", 0.5, 0.1667, 0.5443], ["C", 0.6667, 0.5, 0.5443], ["C", 0.8333, 0.8333, 0.5443], ["C", 0.6667, 1.0, 0.5443], ["C", 0.8333, 0.3333, 0.5443], ["C", 0.0, 0.6667, 0.5443], ["C", 0.0, 0.1667, 0.5443], ["Si", 0.1667, 0.5, 0.5018], ["Si", 0.3333, 0.8333, 0.5018], ["Si", 0.1667, 1.0, 0.5018], ["Si", 0.3333, 0.3333, 0.5018], ["Si", 0.5, 0.6667, 0.5018], ["Si", 0.5, 0.1667, 0.5018], ["Si", 0.6667, 0.5, 0.5018], ["Si", 0.8333, 0.8333, 0.5018], ["Si", 0.6667, 1.0, 0.5018], ["Si", 0.8333, 0.3333, 0.5018], ["Si", 0.0, 0.6667, 0.5018], ["Si", 0.0, 0.1667, 0.5018], ["C", 0.1667, 0.6667, 0.4876], ["C", 0.3333, 0.0, 0.4876], ["C", 0.1667, 0.1667, 0.4876], ["C", 0.3333, 0.5, 0.4876], ["C", 0.5, 0.8333, 0.4876], ["C", 0.5, 0.3333, 0.4876], ["C", 0.6667, 0.6667, 0.4876], ["C", 0.8333, 0.0, 0.4876], ["C", 0.6667, 0.1667, 0.4876], ["C", 0.8333, 0.5, 0.4876], ["C", 0.0, 0.8333, 0.4876], ["C", 0.0, 0.3333, 0.4876], ["Si", 0.1667, 0.6667, 0.4453], ["Si", 0.3333, 0.0, 0.4453], ["Si", 0.1667, 0.1667, 0.4453], ["Si", 0.3333, 0.5, 0.4453], ["Si", 0.5, 0.8333, 0.4453], ["Si", 0.5, 0.3333, 0.4453], ["Si", 0.6667, 0.6667, 0.4453], ["Si", 0.8333, 0.0, 0.4453], ["Si", 0.6667, 0.1667, 0.4453], ["Si", 0.8333, 0.5, 0.4453], ["Si", 0.0, 0.8333, 0.4453], ["Si", 0.0, 0.3333, 0.4453], ["C", 1.0, 0.5, 0.4313], ["C", 0.1667, 0.8333, 0.4313], ["C", 0.0, 0.0, 0.4313], ["C", 0.1667, 0.3333, 0.4313], ["C", 0.3333, 0.6667, 0.4313], ["C", 0.3333, 0.1667, 0.4313], ["C", 0.5, 0.5, 0.4313], ["C", 0.6667, 0.8333, 0.4313], ["C", 0.5, 1.0, 0.4313], ["C", 0.6667, 0.3333, 0.4313], ["C", 0.8333, 0.6667, 0.4313], ["C", 0.8333, 0.1667, 0.4313], ["Si", 1.0, 0.5, 0.3888], ["Si", 0.1667, 0.8333, 0.3888], ["Si", 0.0, 0.0, 0.3888], ["Si", 0.1667, 0.3333, 0.3888], ["Si", 0.3333, 0.6667, 0.3888], ["Si", 0.3333, 0.1667, 0.3888], ["Si", 0.5, 0.5, 0.3888], ["Si", 0.6667, 0.8333, 0.3888], ["Si", 0.5, 1.0, 0.3888], ["Si", 0.6667, 0.3333, 0.3888], ["Si", 0.8333, 0.6667, 0.3888], ["Si", 0.8333, 0.1667, 0.3888], ["C", 0.1667, 0.6667, 0.3747], ["C", 0.3333, 0.0, 0.3747], ["C", 0.1667, 0.1667, 0.3747], ["C", 0.3333, 0.5, 0.3747], ["C", 0.5, 0.8333, 0.3747], ["C", 0.5, 0.3333, 0.3747], ["C", 0.6667, 0.6667, 0.3747], ["C", 0.8333, 0.0, 0.3747], ["C", 0.6667, 0.1667, 0.3747], ["C", 0.8333, 0.5, 0.3747], ["C", 0.0, 0.8333, 0.3747], ["C", 0.0, 0.3333, 0.3747], ["H", 0.1667, 0.6667, 0.3507], ["H", 0.3333, 0.0, 0.3507], ["H", 0.1667, 0.1667, 0.3507], ["H", 0.3333, 0.5, 0.3507], ["H", 0.5, 0.8333, 0.3507], ["H", 0.5, 0.3333, 0.3507], ["H", 0.6667, 0.6667, 0.3507], ["H", 0.8333, 0.0, 0.3507], ["H", 0.6667, 0.1667, 0.3507], ["H", 0.8333, 0.5, 0.3507], ["H", 0.0, 0.8333, 0.3507], ["H", 0.0, 0.3333, 0.3507], ["Si", 0.0007, 0.4984, 0.9993], ["Si", 0.1629, 0.8299, 0.0022], ["Si", 0.9968, 0.0024, 0.0006], ["Si", 0.166, 0.3314, 0.0006], ["Si", 0.3306, 0.6691, 0.0], ["Si", 0.3226, 0.1605, 0.0004], ["Si", 0.5013, 0.5048, 0.9984], ["Si", 0.668, 0.8377, 0.0012], ["Si", 0.4946, 0.0033, 0.999], ["Si", 0.6645, 0.3293, 0.9977], ["Si", 0.8361, 0.6707, 0.0018], ["Si", 0.8297, 0.1622, 0.9995], ["C", 0.1642, 0.665, 0.0151], ["C", 0.3291, 0.9984, 0.0149], ["C", 0.1635, 0.1669, 0.0153], ["C", 0.3338, 0.5015, 0.013], ["C", 0.4985, 0.8359, 0.013], ["C", 0.4963, 0.3327, 0.0113], ["C", 0.6657, 0.6666, 0.0138], ["C", 0.8319, 1.0, 0.0155], ["C", 0.6641, 0.1656, 0.0137], ["C", 0.8318, 0.4989, 0.0125], ["C", 0.0, 0.8359, 0.015], ["C", 0.9985, 0.3312, 0.0133], ["Si", 0.1661, 0.6663, 0.0568], ["Si", 0.3327, 0.9998, 0.0568], ["Si", 0.1658, 0.1667, 0.0569], ["Si", 0.3337, 0.5002, 0.056], ["Si", 0.4997, 0.8349, 0.056], ["Si", 0.4992, 0.3336, 0.0553], ["Si", 0.666, 0.6662, 0.0565], ["Si", 0.8333, 0.0005, 0.0569], ["Si", 0.666, 0.1662, 0.0559], ["Si", 0.8331, 0.4994, 0.0557], ["Si", 0.0002, 0.8343, 0.0569], ["Si", 0.9996, 0.3328, 0.0559], ["C", 0.1667, 0.5, 0.0705], ["C", 0.3333, 0.8333, 0.0705], ["C", 0.1667, 1.0, 0.0705], ["C", 0.3333, 0.3333, 0.0705], ["C", 0.5, 0.6667, 0.0705], ["C", 0.5, 0.1667, 0.0705], ["C", 0.6667, 0.5, 0.0705], ["C", 0.8333, 0.8333, 0.0705], ["C", 0.6667, 1.0, 0.0705], ["C", 0.8333, 0.3333, 0.0705], ["C", 0.0, 0.6667, 0.0705], ["C", 0.0, 0.1667, 0.0705], ["Si", 0.1667, 0.5, 0.113], ["Si", 0.3333, 0.8333, 0.113], ["Si", 0.1667, 1.0, 0.113], ["Si", 0.3333, 0.3333, 0.113], ["Si", 0.5, 0.6667, 0.113], ["Si", 0.5, 0.1667, 0.113], ["Si", 0.6667, 0.5, 0.113], ["Si", 0.8333, 0.8333, 0.113], ["Si", 0.6667, 1.0, 0.113], ["Si", 0.8333, 0.3333, 0.113], ["Si", 0.0, 0.6667, 0.113], ["Si", 0.0, 0.1667, 0.113], ["C", 0.1667, 0.6667, 0.1271], ["C", 0.3333, 0.0, 0.1271], ["C", 0.1667, 0.1667, 0.1271], ["C", 0.3333, 0.5, 0.1271], ["C", 0.5, 0.8333, 0.1271], ["C", 0.5, 0.3333, 0.1271], ["C", 0.6667, 0.6667, 0.1271], ["C", 0.8333, 0.0, 0.1271], ["C", 0.6667, 0.1667, 0.1271], ["C", 0.8333, 0.5, 0.1271], ["C", 0.0, 0.8333, 0.1271], ["C", 0.0, 0.3333, 0.1271], ["Si", 0.1667, 0.6667, 0.1695], ["Si", 0.3333, 0.0, 0.1695], ["Si", 0.1667, 0.1667, 0.1695], ["Si", 0.3333, 0.5, 0.1695], ["Si", 0.5, 0.8333, 0.1695], ["Si", 0.5, 0.3333, 0.1695], ["Si", 0.6667, 0.6667, 0.1695], ["Si", 0.8333, 0.0, 0.1695], ["Si", 0.6667, 0.1667, 0.1695], ["Si", 0.8333, 0.5, 0.1695], ["Si", 0.0, 0.8333, 0.1695], ["Si", 0.0, 0.3333, 0.1695], ["C", 1.0, 0.5, 0.1835], ["C", 0.1667, 0.8333, 0.1835], ["C", 0.0, 0.0, 0.1835], ["C", 0.1667, 0.3333, 0.1835], ["C", 0.3333, 0.6667, 0.1835], ["C", 0.3333, 0.1667, 0.1835], ["C", 0.5, 0.5, 0.1835], ["C", 0.6667, 0.8333, 0.1835], ["C", 0.5, 1.0, 0.1835], ["C", 0.6667, 0.3333, 0.1835], ["C", 0.8333, 0.6667, 0.1835], ["C", 0.8333, 0.1667, 0.1835], ["Si", 1.0, 0.5, 0.2259], ["Si", 0.1667, 0.8333, 0.2259], ["Si", 0.0, 0.0, 0.2259], ["Si", 0.1667, 0.3333, 0.2259], ["Si", 0.3333, 0.6667, 0.2259], ["Si", 0.3333, 0.1667, 0.2259], ["Si", 0.5, 0.5, 0.2259], ["Si", 0.6667, 0.8333, 0.2259], ["Si", 0.5, 1.0, 0.2259], ["Si", 0.6667, 0.3333, 0.2259], ["Si", 0.8333, 0.6667, 0.2259], ["Si", 0.8333, 0.1667, 0.2259], ["C", 0.1667, 0.6667, 0.2401], ["C", 0.3333, 0.0, 0.2401], ["C", 0.1667, 0.1667, 0.2401], ["C", 0.3333, 0.5, 0.2401], ["C", 0.5, 0.8333, 0.2401], ["C", 0.5, 0.3333, 0.2401], ["C", 0.6667, 0.6667, 0.2401], ["C", 0.8333, 0.0, 0.2401], ["C", 0.6667, 0.1667, 0.2401], ["C", 0.8333, 0.5, 0.2401], ["C", 0.0, 0.8333, 0.2401], ["C", 0.0, 0.3333, 0.2401], ["H", 0.1667, 0.6667, 0.2641], ["H", 0.3333, 0.0, 0.2641], ["H", 0.1667, 0.1667, 0.2641], ["H", 0.3333, 0.5, 0.2641], ["H", 0.5, 0.8333, 0.2641], ["H", 0.5, 0.3333, 0.2641], ["H", 0.6667, 0.6667, 0.2641], ["H", 0.8333, 0.0, 0.2641], ["H", 0.6667, 0.1667, 0.2641], ["H", 0.8333, 0.5, 0.2641], ["H", 0.0, 0.8333, 0.2641], ["H", 0.0, 0.3333, 0.2641], ["O", 0.9994, 0.4893, 0.6523], ["O", 0.581, 0.9293, 0.7118], ["O", 0.5256, 0.2646, 0.7982], ["O", 0.5057, 0.6626, 0.7503], ["O", 0.2607, 0.5233, 0.9163], ["Al", 0.6374, 0.4843, 0.677], ["O", 0.7975, 0.4585, 0.8084], ["O", 0.5319, 0.0256, 0.6521], ["O", 0.8354, 0.7707, 0.7231], ["O", 0.5954, 0.3342, 0.9053], ["O", 0.2988, 0.2788, 0.918], ["Al", 0.6442, 0.0928, 0.8756], ["O", 0.1864, 0.8598, 0.6515], ["O", 0.9973, 0.8737, 0.8102], ["Al", 0.5581, 0.6852, 0.7877], ["O", 0.3375, 0.2567, 0.751], ["Al", 0.5117, 0.1663, 0.6731], ["Al", 0.058, 0.6279, 0.8757], ["Al", 0.5062, 0.1108, 0.8171], ["O", 0.4067, 0.0874, 0.9138], ["Al", 0.438, 0.214, 0.726], ["O", 0.813, 0.5138, 0.6956], ["O", 0.2521, 0.2506, 0.8031], ["O", 0.1751, 0.5897, 0.8592], ["O", 0.4678, 0.7611, 0.8078], ["O", 0.6589, 0.3155, 0.9617], ["O", 0.5116, 0.9268, 0.8637], ["O", 0.5983, 0.6053, 0.6988], ["Al", 0.1311, 0.8294, 0.8203], ["Al", 0.9648, 0.3302, 0.7399], ["O", 0.7117, 0.8269, 0.9127], ["O", 0.7092, 0.8307, 0.8464], ["Al", 0.7022, 0.0097, 0.6775], ["Al", 0.4024, 0.2307, 0.8912], ["O", 0.833, 0.1969, 0.8658], ["Ga", 0.3245, 0.791, 0.7906], ["Al", 0.4886, 0.6409, 0.6727], ["O", 0.3233, 0.9458, 0.8116], ["O", 0.1486, 0.3273, 0.6532], ["Al", 0.6892, 0.3679, 0.7725], ["O", 0.7044, 0.1906, 0.6934], ["O", 0.5065, 0.5043, 0.6502], ["O", 0.3714, 0.0581, 0.7016], ["Al", 0.224, 0.2292, 0.8435], ["Al", 0.9057, 0.8971, 0.7786], ["O", 0.8465, 0.6969, 0.9647], ["O", 0.8121, 0.1572, 0.751], ["O", 0.0853, 0.6639, 0.9153], ["O", 0.1576, 0.8237, 0.9644], ["Al", 0.2932, 0.9885, 0.9439], ["Al", 0.66, 0.6403, 0.738], ["Al", 0.1694, 0.5931, 0.9399], ["Al", 0.7589, 0.7639, 0.8804], ["Al", 0.9668, 0.4922, 0.7936], ["O", 0.3381, 0.6006, 0.7002], ["Al", 0.4383, 0.3545, 0.7847], ["O", 0.8246, 0.1494, 0.9637], ["O", 0.8604, 0.0093, 0.7997], ["O", 0.6757, 0.3389, 0.6511], ["Al", 0.9817, 0.9655, 0.7152], ["O", 0.6112, 0.4696, 0.7574], ["O", 0.334, 0.638, 0.6494], ["Al", 0.7016, 0.7074, 0.9434], ["O", 0.6824, 0.8387, 0.9648], ["O", 0.116, 0.673, 0.8007], ["O", 0.671, 0.0984, 0.9149], ["Al", 0.7365, 0.4934, 0.8913], ["O", 0.9974, 0.0139, 0.9643], ["O", 0.8912, 0.4331, 0.7574], ["O", 0.5252, 0.3199, 0.6947], ["O", 0.0131, 0.0083, 0.6491], ["Al", 0.3347, 0.4355, 0.9386], ["Al", 0.5182, 0.5136, 0.846], ["Al", 0.8162, 0.143, 0.7918], ["O", 0.818, 0.6588, 0.9134], ["O", 0.0172, 0.5061, 0.9631], ["Al", 0.1278, 0.1473, 0.9395], ["O", 0.9345, 0.8823, 0.8706], ["Al", 0.8985, 0.7051, 0.6917], ["O", 0.3274, 0.8045, 0.7514], ["O", 0.7363, 0.7456, 0.7762], ["O", 0.9289, 0.3193, 0.8101], ["Al", 0.5824, 0.1841, 0.9333], ["O", 0.5122, 0.5338, 0.9586], ["O", 0.2828, 0.1281, 0.9643], ["O", 0.35, 0.1523, 0.6508], ["O", 0.5831, 0.2075, 0.746], ["O", 0.8465, 0.1535, 0.651], ["O", 0.8755, 0.4843, 0.8715], ["Ga", 0.8024, 0.3346, 0.8403], ["O", 0.104, 0.3264, 0.7578], ["Al", 0.2084, 0.0035, 0.6781], ["O", 0.603, 0.2043, 0.8516], ["Al", 0.1108, 0.9371, 0.8807], ["O", 0.2477, 0.098, 0.8671], ["Al", 0.9963, 0.747, 0.9366], ["O", 0.4981, 0.52, 0.8071], ["O", 0.6781, 0.5825, 0.8663], ["Al", 0.9949, 0.2011, 0.8755], ["Ga", 0.7863, 0.0232, 0.9326], ["O", 0.1118, 0.7977, 0.8593], ["O", 0.8683, 0.0323, 0.6967], ["O", 0.116, 0.9318, 0.9203], ["O", 0.9995, 0.3825, 0.7012], ["Al", 0.652, 0.1048, 0.73], ["Al", 0.8444, 0.3759, 0.6799], ["O", 0.1393, 0.1222, 0.6966], ["Al", 0.8993, 0.9437, 0.8346], ["O", 0.4464, 0.6184, 0.8621], ["Al", 0.0187, 0.1468, 0.672], ["O", 0.3197, 0.6664, 0.9638], ["O", 0.4146, 0.3404, 0.858], ["Ga", 0.4271, 0.7521, 0.7277], ["O", 0.0604, 0.8615, 0.6984], ["O", 0.0277, 0.117, 0.845], ["O", 0.6367, 0.8274, 0.6544], ["O", 0.1852, 0.3242, 0.9632], ["O", 0.1744, 0.3395, 0.8679], ["O", 0.6393, 0.0839, 0.8015], ["Al", 0.1636, 0.2074, 0.7658], ["O", 0.8169, 0.6658, 0.6535], ["Al", 0.5281, 0.7973, 0.8461], ["Al", 0.2675, 0.521, 0.8761], ["Ga", 0.168, 0.4976, 0.6755], ["O", 0.9816, 0.13, 0.913], ["O", 0.4678, 0.0171, 0.9626], ["O", 0.0343, 0.0227, 0.7537]]}, "definitions": "The barrier for holes is the channel's valence edge less the insulator's, and that for electrons is the insulator's conduction edge less the channel's. By our own rule, the glass's valence edge passes over one filled level for every 20 anions, which in oxides usually puts it 0.2 to 0.7 eV under the highest, and with nitrogen can put it further. Its conduction edge passes over up to as many empty levels that are spread over fewer than ten atoms.", "notes_on_the_results": {"known_limit": "Against 12 measured cases on GaN and SiC, ten of this method's conduction edges were within about 0.8 eV, as often high as low. MgO's was about 3 eV too low, and that of an oxide of Al and Ti 1.5 eV too high. So a change in the barrier for electrons between insulators was no better than predicting none. "}, "run_times": ["r²SCAN and HSE06 on the channel's crystal (8 atoms): 8 s on 16 vCPUs (Intel Xeon).", "melt, quench and vibrations of the glass with PET-MAD, 6 runs (125 atoms): 2,882 to 3,469 s each on 4 vCPUs (AMD EPYC).", "r²SCAN relaxation of the glass in the DFT code, 6 runs (125 atoms): 82 to 259 s each on 16 vCPUs (AMD EPYC).", "levels of the glass in the DFT code, once with HSE06 and twice with dielectric-dependent PBE0, 6 runs (125 atoms): 186 to 327 s each on 16 vCPUs (AMD EPYC).", "melt and quench of the insulator on the channel with PET-MAD, 10 runs (295 atoms): 742 to 1,776 s each on 16 vCPUs (AMD EPYC, Intel Xeon).", "r²SCAN relaxation of the stack in the DFT code, 10 runs (391 atoms): 136 to 363 s each on 16 vCPUs (AMD EPYC, Intel Xeon)."]}